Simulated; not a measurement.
{"formula": "Cs3InV2Cl9", "space_group": "C2/m", "property": "Bader charges", "method": {"name": "r²SCAN+U+rVV10 (U = 1 eV on V), with Bader's analysis of the density", "program": "our DFT code", "known_error": "In our tests on over 100 crystals, our DFT code's and VASP's mean charges of an element differed by 0.01 e in the median, and by about 0.3 e at most, in perchlorates, where our DFT code's match a calculation with all the electrons."}, "notes": ["A Bader charge is not an oxidation state: in a salt it's usually smaller, and in an alloy it also counts how the atoms share the space.", "Our own script averages the atoms' charges, and gives any maximum of the density on a bond between two like atoms of a non-metal or metalloid to those atoms.", "The remaining notes are on the crystal's structure and ground state.", "In our tests on five chlorides and bromides, the gap in r²SCAN with a U was up to 1.5 eV too narrow.", "r²SCAN+U+rVV10 can choose the wrong magnetic order, or give one to a crystal that really has none.", "With a U, an order of the d orbitals can distort a crystal far more than it really does."], "values": {"mean_charges_e": {"Cs": 0.88, "In": 0.87, "V": 1.62, "Cl": -0.75}, "mean_basin_volumes_Å3": {"Cs": 37.0, "In": 24.8, "V": 10.5, "Cl": 29.9}}, "structure": {"cell": {"a": 12.574, "b": 7.337, "c": 9.226, "beta": 90.48}, "sites": [["Cs", "2a", 0, 0, 0], ["Cs", "4i", 0.3325, 0, 0.34], ["In", "2c", 0, 0, 0.5], ["V", "4i", 0.3354, 0, 0.8501], ["Cl", "2b", 0, 0.5, 0], ["Cl", "4e", 0.25, 0.25, 0], ["Cl", "4i", 0.1796, 0, 0.7012], ["Cl", "8j", 0.0895, 0.2694, 0.3023]], "relaxed_in": "r²SCAN+U+rVV10 (U = 1 eV on V)", "starting_structure": "a calculated one from the Alexandria database"}, "ground_state": {"method": "r²SCAN+U+rVV10", "program": "our DFT code", "energy_above_hull_meV_per_atom": 108, "magnetic_order": "antiferromagnetic"}, "notes_on_the_results": {"notes": ["The remaining notes are on the crystal's structure and ground state.", "The crystal's relaxation began in space group P-3m1 with 15 atoms in the primitive cell, and didn't keep that symmetry."]}, "run_times": {"this_property": ["Our DFT code, r²SCAN+U+rVV10 single point with Bader charges (30 atoms, 144 k-points, spin-polarised): 2.8 min on 16 vCPUs (Intel Xeon)."]}}